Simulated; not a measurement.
{"formula": "SrSnV2O8", "space_group": "P-3m1", "property": "spin–orbit splittings at the band edges", "method": {"name": "r²SCAN with spin–orbit coupling", "program": "dft", "known_error": "In our tests on 11 semiconductors with no atom heavier than tellurium, r²SCAN's split-off energies were typically 5% under the measured ones (in Carrier and Wei, arXiv:cond-mat/0403409), while its gaps are usually too narrow, and its spin splittings have had only one test against measurement (Sakano et al., arXiv:1205.3005)."}, "notes": ["The bands, and so the gap, were made self-consistent with spin–orbit coupling, with no atom moved.", "The crystal has an inversion, which with time reversal keeps every level twofold, so no band's spins are split.", "Coordinates of k are in the reciprocal axes of the conventional cell.", "The remaining notes are on the crystal's structure and ground state.", "In our tests on thirteen oxides of pentavalent V, the gap in r²SCAN was from 13% narrower than the measured one to 30% wider, and more often wider."], "caution": "The crystal's structure or ground state is in some doubt; see the notes after the results.", "structure": {"cell": {"a": 5.564, "c": 6.874}, "sites": [["Sr", "1a", 0, 0, 0], ["Sn", "1b", 0, 0, 0.5], ["V", "2d", "1/3", "2/3", 0.2363], ["O", "2d", "1/3", "2/3", 0.999], ["O", "6i", 0.1617, 0.8383, 0.3102]], "relaxed_in": "r²SCAN", "starting_structure": "a calculated one from the Alexandria database"}, "values": {"r²SCAN_gap_without_the_coupling_eV": 3.66, "r²SCAN_gap_with_the_coupling_eV": 3.66, "valence_top_at": "Γ", "conduction_bottom_at": "near k = (0.46, 0, 0.33)", "valence_spin_splitting_meV": 0, "valence_spin_splitting_coefficient_α_eV_Å": 0, "conduction_spin_splitting_meV": 0, "conduction_spin_splitting_coefficient_α_eV_Å": 0}, "ground_state": {"method": "r²SCAN", "program": "dft", "energy_above_hull_meV_per_atom": 33, "magnetic_order": "none"}, "notes_on_the_results": {"notes": ["Without the coupling, neither edge is a threefold level that lies clear of the other bands, so no split-off energy is given.", "The remaining notes are on the crystal's structure and ground state.", "The crystal lies 33 meV per atom above another structure of this formula, one built by analogy with a form of SrSnP₂O₈, in space group C2/c."]}, "run_times": {"this_property": ["r²SCAN+SOC single point with band energies (12 atoms, 4×4×4 k-mesh, with a search for the band edges over many further k-points): 8 s on 16 vCPUs (AMD EPYC)."]}}